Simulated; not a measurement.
{"formula": "FeCr2S4", "space_group": "Fd-3m", "property": "relaxed structure and ground state", "method": {"name": "RPBE", "program": "dft", "in_general": "The crystal is relaxed with density functional theory in a plane-wave PAW code, using RPBE, a GGA functional, with spin. DFT starts from a learned potential's guess (PET-MAD or PET-OMat) where that lies near the starting structure, and from the starting structure too where the guess goes far. A few collinear magnetic orders are tried wherever a moment survives, and the relaxation keeps the starting symmetry unless such an order lowers it. All this is at 0 K, for perfectly ordered crystals, without zero-point energy, spin–orbit coupling, a Hubbard U or long-range dispersion forces.", "caveats": ["The ground state's runs didn't search the filling of the open d or f shell, so a state of lower energy, perhaps with a gap, may have been missed."]}, "caution": "Some of these results are doubtful; see the notes after them.", "structure": {"origin_choice": 2, "cell": {"a": 10.035}, "sites": [["Fe", "8a", 0.125, 0.125, 0.125], ["Cr", "16d", 0.5, 0.5, 0.5], ["S", "32e", 0.2585, 0.2585, 0.2585]], "relaxed_in": "RPBE", "starting_structure": "a measured one from the Crystallography Open Database", "before_relaxation": {"space_group": "Fd-3m", "origin_choice": 2, "cell": {"a": 9.998}, "sites": [["Fe", "8a", 0.125, 0.125, 0.125], ["Cr", "16d", 0.5, 0.5, 0.5], ["S", "32e", 0.258, 0.258, 0.258]]}}, "values": {"volume_Å3_per_atom": 18.05, "density_g_per_cm3": 3.79, "formation_energy_eV_per_atom": -0.596, "band_gap_eV": 0.0, "magnetic_order": "ferrimagnetic", "net_spin_moment_μB_per_formula_unit": 2.0, "largest_atomic_spin_moment_μB": 3.08}, "measured": ["Measured at an unlisted temperature: a = 9.998 Å (Riedel et al., Journal of Solid State Chemistry, 1981; COD 9012149). The relaxed volume is 1.1% larger. In the measured cell, the relaxed fractional coordinates put every atom within 0.01 Å of its measured place."], "notes_on_the_results": {"notes": ["Relaxed FeCr₂S₄: space group Fd-3m, 14 atoms in the primitive cell, 18.05 Å³ per atom, 3.79 g/cm³", "Neighbours: Fe has 4 S at 2.32 Å [FeS₄ tetrahedron]. Cr has 6 S at 2.43 Å [CrS₆ octahedron, angles 86 to 94°]. S has 1 Fe at 2.32 Å and 3 Cr at 2.43 Å. The shortest Cr–Cr distance is 3.55 Å.", "Formation energy: −0.596 eV per atom, from ferromagnetic bcc Fe (space group Im-3m), antiferromagnetic bcc Cr (space group Im-3m) and orthorhombic S₈ (space group Fddd).", "Magnetism: ferrimagnetic, with a net moment of 2.00 μB per formula unit (μ₀M = 0.185 T). Spins are parallel out to 3.55 Å, and opposed in all of the Cr–Fe pairs at 4.16 Å and in none of the Fe–Fe pairs at 4.35 Å. The moments within atomic spheres, whose radii are about 0.4 of each atom's shortest bond and so grow with it, are Fe −3.08, Cr 2.65, S −0.12 μB.", "This is the lowest state found from 18 collinear starts. On the structure relaxed from parallel spins, rougher runs with fewer k-points give the states these energies in meV per Fe or Cr atom, by the share of pairs that are opposed: this order (none of Cr–Cr at 3.58 Å, all of Cr–Fe at 4.20 Å and none of Fe–Fe at 4.38 Å), −106; half of Cr–Cr at 3.58 Å, 3/4 of Cr–Fe at 4.20 Å and none of Fe–Fe at 4.38 Å, −72; none of Cr–Cr at 3.58 Å, half of Cr–Fe at 4.20 Å and all of Fe–Fe at 4.38 Å, −61; parallel, 0. With each relaxed and with the full k-points, this state lies 113 meV per Fe or Cr atom below parallel spins. The list leaves out further states, from −53 up.", "The Fe ions lie on a symmetry axis with their d level partly filled. Uniform strains that split it led to no clearly lower state, but no run started from a Jahn–Teller distortion that alternates from ion to ion. So RPBE could have missed a gap that needs such a distortion, or an order of the orbitals or charges.", "Band gap (RPBE): none, so it is a metal. The density of states at the Fermi level, averaged over about 0.1 eV, is 0.55 per eV per atom. Its spin polarisation is 100%, in favour of the majority spin. It is a half-metal: the minority spin has a gap of 0.62 eV, with the Fermi level 0.24 eV above the gap's lower edge."]}, "run_times": {"this_calculation": ["RPBE single point, 22 runs (14 atoms): from 6 s (5×5×5 k-mesh, light settings) to 36 s (4×4×4 k-mesh, spin-polarised, light settings) on 4 vCPUs (AMD EPYC), summing to 5.6 min.", "RPBE single point (28 atoms, 64 k-points, spin-polarised, light settings): 20 s on 16 vCPUs (AMD EPYC).", "RPBE relaxation, 2 runs (14 atoms, 6×6×6 k-mesh, spin-polarised): 7 s (6 steps) and 7 s (5 steps) on 16 vCPUs (AMD EPYC).", "RPBE single point with band energies (14 atoms, 7×7×7 k-mesh, bands at 45 k-points, spin-polarised): 6 s on 16 vCPUs (AMD EPYC).", "RPBE single point with band energies (14 atoms, 7×7×7 k-mesh, bands at 2 k-points, spin-polarised): 18 s on 4 vCPUs (AMD EPYC).", "Together these used 34 vCPU-minutes."]}}